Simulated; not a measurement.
{"formula": "NaLi2TlCl6", "space_group": "R3", "property": "band gap", "method": {"name": "HSE06, without phonons or spin–orbit coupling, but for the values that name the coupling", "program": "dft", "known_error": "In our tests on 150 semiconductors to which it gave 1 to 4 eV, HSE06 missed the measured gap by 0.3 eV on average, and was up to about 1 eV too narrow in ionic ones."}, "notes": ["HSE06's band edges were sought on its k-mesh, at points where the ground state's bands lie at or near their edges, and where its own levels pointed to a narrower gap. So a place that symmetry doesn't fix is usually taken from those bands, and is only rough.", "The change that spin–orbit coupling makes to the gap is from HSE06 made self-consistent with it.", "Coordinates of k are in the reciprocal axes of the conventional cell."], "values": {"band_gap_eV": 3.55, "gap_type": "indirect", "valence_top_at": "near k = (0.14, 0.14, 0)", "conduction_bottom_at": "Γ", "least_direct_gap_eV": 3.59, "least_direct_gap_at": "Γ", "band_gap_with_spin_orbit_eV": 3.54, "least_direct_gap_with_spin_orbit_eV": 3.57}, "structure": {"cell": {"a": 6.58, "c": 18.094}, "sites": [["Na", "3a", 0, 0, 0], ["Li", "3a", 0, 0, 0.2006], ["Li", "3a", 0, 0, 0.7025], ["Tl", "3a", 0, 0, 0.5094], ["Cl", "9b", 0.0156, 0.3437, 0.773], ["Cl", "9b", 0.0456, 0.7002, 0.2703]], "relaxed_in": "r²SCAN", "starting_structure": "a calculated one from the Alexandria database"}, "ground_state": {"method": "r²SCAN", "program": "dft", "energy_above_hull_meV_per_atom": 10, "band_gap_eV": 2.77, "band_gap_with_spin_orbit_eV": 2.76, "magnetic_order": "none"}, "notes_on_the_results": {"notes": ["At their nearest, the two edges' k-points lie 0.27 Å⁻¹ apart."]}, "run_times": {"this_property": ["HSE06 single point with band energies, 2 runs (10 atoms): 8 s (16 k-points, bands at 1 k-point) and 25 s (50 k-points, bands at 5 k-points) on 16 vCPUs (Intel Xeon).", "HSE06+SOC single point with band energies (10 atoms, 16 k-points, bands at 1 k-point): 46 s on 16 vCPUs (Intel Xeon).", "Together these used 21 vCPU-minutes."]}}